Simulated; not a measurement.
{"formula": "Sr2Cu2SbP", "space_group": "P-6m2", "property": "orbital make-up of the electronic states", "method": {"name": "r²SCAN, with Löwdin's projections of the states", "program": "our DFT code", "known_error": "In our tests on 61 crystals, our DFT code and VASP agreed within 0.05 eV on a centre and 1 point on a share nine times in ten, but another choice of orbitals often changes a share by 10 to 60% of itself, and typically moves a centre by 0.1 eV, or by 0.3 for an early metal's d and 0.7 for a metal's p."}, "notes": ["Our DFT code projects the states on free atoms' orbitals, made orthogonal by Löwdin's method, and our own script averages over energy, so counts and shares are approximate.", "A shell's centre is the mean energy of the middle 80% of its filled states, over all its element's atoms, and its marks are the means around their 10% and 90% points. Its count includes its share of the bonds, so a formally empty shell has one too.", "Energies are from the Fermi level, and states are counted down to −12 eV, or −17 for Sb 5s, Sb 5p and P 3p. A shell may have gaps between its marks, so its centre is a mean and needn't be a level. Weight in a distant band can pull a mark far out, and the centre too.", "Densities of states are of both spins, and are converged to about 5%, except beside narrow peaks and in dips. Those at the Fermi level are averaged over about 0.1 eV, so beside a steep edge they take in its tail.", "The rest of the states lies in shells that aren't named, such as most elements' outer s, or in no orbital, as between the atoms. Most metals' empty p shells aren't projected on, so their neighbours' counts and shares take in part of that weight.", "The empty d shell of Sr is projected on for the shares, and not for the counts.", "The d shell of Sr is wide enough to take in part of the neighbours' states, so its weight at the Fermi level can be too high.", "These states are calculated without spin–orbit coupling, which would split Sb 5p."], "caution": "The crystal's structure or ground state is in some doubt; see the notes after the results.", "values": {"filled_shells": {"Cu 3d": {"electrons_per_atom": 9.8, "centre_eV": -3.57, "lower_mark_eV": -4.3, "upper_mark_eV": -2.5}, "Sb 5s": {"electrons_per_atom": 1.7, "centre_eV": -10.14, "lower_mark_eV": -10.7, "upper_mark_eV": -6.7}, "Sb 5p": {"electrons_per_atom": 4.7, "centre_eV": -3.12, "lower_mark_eV": -5.3, "upper_mark_eV": -1.4}, "P 3p": {"electrons_per_atom": 4.7, "centre_eV": -3.45, "lower_mark_eV": -5.4, "upper_mark_eV": -1.8}}, "states_at_the_fermi_level_per_eV_per_atom": 0.1, "mean_states_per_eV_per_atom_in_ranges_from_the_fermi_level": {"−1.5 to 0 eV": 0.12, "−0.3 to 0 eV": 0.054, "0 to 0.3 eV": 0.29, "0 to 1.5 eV": 0.44}, "shares_at_the_fermi_level_percent": {"Sr 4d": 60, "Sb 5p": 13, "Cu 3d": 4, "P 3p": 4, "the rest": 19}, "states_at_the_fermi_level_per_eV_per_atom_of_its_element": {"Sr 4d": 0.19, "Cu 3d": 0.014, "Sb 5s": 0.0, "Sb 5p": 0.081, "P 3p": 0.023}}, "structure": {"cell": {"a": 4.325, "c": 8.706}, "sites": [["Sr", "2g", 0, 0, 0.2363], ["Cu", "1c", "1/3", "2/3", 0], ["Cu", "1f", "2/3", "1/3", 0.5], ["Sb", "1d", "1/3", "2/3", 0.5], ["P", "1e", "2/3", "1/3", 0]], "relaxed_in": "r²SCAN", "starting_structure": "a calculated one from the Open Quantum Materials Database"}, "ground_state": {"method": "r²SCAN", "program": "our DFT code", "energy_above_hull_meV_per_atom": 52, "magnetic_order": "none"}, "repeats": [{"of": "the analysis of the shells", "report": ["Our own script projected VASP's r²SCAN states of our DFT code's structure on free atoms' orbitals, made orthogonal by Löwdin's method, so counts and shares are approximate.", "Filled states per atom, of the shells that this analysis covers, with their centre, and in brackets their mean energies around the 10% and the 90% mark: Cu 3d, 9.8 electrons at −3.58 eV (−4.35 to −2.55); Sb 5s, 1.7 electrons at −10.13 eV (−10.71 to −6.53); Sb 5p, 4.7 electrons at −3.12 eV (−5.29 to −1.37); P 3p, 4.7 electrons at −3.45 eV (−5.38 to −1.85).", "Energies are from the Fermi level, and states are counted down to −12 eV, or −17 for Sb 5s, Sb 5p and P 3p. A shell may have gaps between its marks, and a little weight in a distant band can pull either one far out."]}, {"of": "the analysis of the Fermi level", "report": ["Our own script projected VASP's r²SCAN states of our DFT code's structure on free atoms' orbitals, made orthogonal by Löwdin's method, so counts and shares are approximate.", "States at the Fermi level, per eV and per atom of each element: Sr 4d 0.182, Cu 3d 0.013, Sb 5s 0.000, Sb 5p 0.076 and P 3p 0.023. So the states there are 61% Sr 4d, 4% Cu 3d, 13% Sb 5p, 4% P 3p and 18% in other orbitals. The d shell of Sr is wide enough to take in part of its neighbours' states, so its share can be too high.", "All the states, of both spins, per eV and atom: 0.100 at the Fermi level. Below it they average 0.052 over 0.3 eV and 0.116 over 1.5 eV, and above it 0.287 and 0.439.", "Within 1.5 eV of the Fermi level, and averaged over about 0.1 eV, that density is highest (0.68) at +0.45 eV, and stays above half of that from +0.18 to +1.33 eV. It is lowest (0.053) at −0.15 eV."]}], "notes_on_the_results": {"notes": ["Within 1.5 eV of the Fermi level the density of states, per eV and atom and averaged over about 0.1 eV, is highest (0.68) at +0.45 eV. It stays above half of that from +0.18 to +1.33 eV. Within 1.5 eV of the Fermi level it is lowest (0.053) at −0.15 eV.", "The remaining notes are on the crystal's structure and ground state.", "The ground state's bands, in r²SCAN, touch or overlap only slightly, and that functional can close a real gap."]}, "run_times": {"this_property": ["Our DFT code, r²SCAN single point with density of states, 2 runs (6 atoms, 400 k-points, 2,592-point k-mesh for the density of states): 55 to 56 s each on 4 vCPUs (AMD EPYC).", "Of these, the runs added for the analysis of the shells (methods run: r²SCAN) used 3.7 vCPU-minutes.", "Of these, the runs added for the analysis of the Fermi level (methods run: r²SCAN) used 3.7 vCPU-minutes.", "A calculation may also rest on runs that weren't added for it."]}}